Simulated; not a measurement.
{"formula": "Cs2NaLiSe2", "space_group": "Ibam", "property": "relaxed structure and formation energy", "method": {"name": "r²SCAN+rVV10", "program": "dft"}, "notes": ["A learned potential took the relaxation's first steps, and DFT finished it. No distortion of lower symmetry was looked for, except any that an order of spins or orbitals brings, so the crystal may be unstable against one.", "The hull is built from a list of measured and predicted phases of these elements, in the same method. Most of those were relaxed by a learned potential and then loosely by DFT, which in a few left the potential's cell as it was.", "The formation energy is relative to bcc Cs, bcc Na, bcc Li and trigonal Se.", "Our list of phases has no other structure of this formula, so none was compared.", "The gap in r²SCAN+rVV10 is typically 20 to 30% too narrow, by our tests."], "structure": {"cell": {"a": 6.83, "b": 15.809, "c": 6.791}, "sites": [["Cs", "8j", 0.2535, 0.3261, 0], ["Na", "4a", 0, 0, 0.25], ["Li", "4b", 0.5, 0, 0.25], ["Se", "8j", 0.2297, 0.5905, 0]], "relaxed_in": "r²SCAN+rVV10", "before_relaxation": {"source": "a calculated one from the Alexandria database", "space_group": "Ibam", "cell": {"a": 6.955, "b": 16.17, "c": 6.9}, "sites": [["Cs", "8j", 0.2499, 0.3294, 0], ["Na", "4a", 0, 0, 0.25], ["Li", "4b", 0.5, 0, 0.25], ["Se", "8j", 0.2293, 0.5901, 0]]}}, "values": {"formation_energy_eV_per_atom": -1.364, "energy_above_hull_meV_per_atom": 9, "cohesive_energy_eV_per_atom": 2.98, "band_gap_eV": 2.8, "gap_is_direct": false, "least_direct_gap_eV": 2.89, "density_g_per_cm3": 4.11, "volume_Å3_per_atom": 30.55, "magnetic_order": "none", "dimensions_of_bonding": 3, "is_polar": false, "nearest_neighbours_Å": {"Li–Se": 2.72, "Na–Se": 2.89, "Cs–Se": 3.55}, "neighbours": {"Cs": "5 Se at 3.55 to 3.77 Å, 2 Na at 3.64 Å and 2 Li at 3.67 Å [1 more Se at 4.18 Å]", "Na": "4 Se at 2.89 Å [NaSe₄ tetrahedron, angles 101 to 121°]", "Li": "4 Se at 2.72 Å [LiSe₄ tetrahedron, angles 103 to 116°]", "Se": "2 Li at 2.72 Å, 2 Na at 2.89 Å and 5 Cs at 3.55 to 3.77 Å"}, "shortest_distances_of_other_pairs_Å": {"Na–Na": 3.4, "Li–Li": 3.4, "Na–Li": 3.41}, "lowest_mixture_of_other_formulas": [{"formula": "CsLiSe", "space_group": "P4/nmm", "share_of_atoms": 0.5, "formation_energy_eV_per_atom": -1.406, "structure_is_by_analogy": true}, {"formula": "CsNaSe", "space_group": "P4/nmm", "share_of_atoms": 0.5, "formation_energy_eV_per_atom": -1.339, "structure_is_from": "the Materials Project"}], "energy_above_that_mixture_meV_per_atom": 9}, "notes_on_the_results": {"notes": ["Through its 4 Se, Na shares edges with 2 Na and 2 Li, and corners with 4 Li. Through its 4 Se, Li shares edges with 2 Na and 2 Li, and corners with 4 Na. That count leaves out Cs.", "No moments survive from a start with parallel spins.", "The band gap is indirect, from the zone-boundary point k = (0, 1, 0) to Γ. The least direct gap lies at a point near k = (0, 0.66, 0). Here k is in the reciprocal axes of the conventional cell."], "on_the_method": {"known_error": "On compounds with a large volume per atom in our tests, it missed measured formation enthalpies by 0.06 eV per atom and volumes by 1.7% on average. Its competing phases and elements may have used any of our builds. Put on one zero, their energies agreed within 0.13 meV per atom in nine of ten, but about one magnetic run in fifty ended in another state."}}, "run_times": {"relaxation_and_ground_state": ["The learned potential PET-MAD, first guess at the structure, which DFT may not use (12 atoms): 12 s on 4 vCPUs (AMD EPYC).", "r²SCAN+rVV10 single point, 2 runs (12 atoms): 20 s (32 k-points, spin-polarised) and 30 s (120 k-points) on 4 vCPUs (Intel Xeon).", "r²SCAN+rVV10 relaxation (12 atoms, 32 k-points, 5 steps): 15 s on 16 vCPUs (Intel Xeon).", "r²SCAN+rVV10 single point with band energies (12 atoms, 32 k-points, bands at 60 k-points): 13 s on 16 vCPUs (Intel Xeon).", "r²SCAN+rVV10 single point with band energies, 2 runs (12 atoms, 32 k-points): 15 s (bands at 14 k-points) and 16 s (bands at 18 k-points) on 4 vCPUs (Intel Xeon).", "Together these used 14 vCPU-minutes."]}}